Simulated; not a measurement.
{"formula": "NiSnTeO6", "space_group": "P-31c", "property": "orbital make-up of the electronic states", "method": {"name": "r²SCAN+U (U = 2.4 eV on Ni), with Löwdin's projections of the states", "program": "our DFT code", "known_error": "In our tests on eleven compounds of Cr to Ni, VASP's U, which acts on other orbitals than our DFT code's, gave the d states 1 to 9 points more of the valence edge, in one made the lowest empty state another band's, and moved the d states' centre up by up to 0.4 eV and the anion's p down by up to 0.6 in the five where those were compared, while another choice of orbitals often changes a share by 10 to 60% of itself."}, "notes": ["Our DFT code projects the states on free atoms' orbitals, made orthogonal by Löwdin's method, and our own script averages over energy, so counts and shares are approximate.", "A shell's centre is the mean energy of the middle 80% of its filled states, over all its element's atoms, and its marks are the means around their 10% and 90% points. Its count includes its share of the bonds, so a formally empty shell has one too.", "What a shell has below the lowest energy that is counted, as in the 2s bands of N, O and F, is left out, so its count can be short.", "Energies are from the valence-band top, and states are counted down to −12 eV, or −17 for Sn 5s and Te 5s. A shell may have gaps between its marks, so its centre is a mean and needn't be a level. Weight in a distant band can pull a mark far out, and the centre too.", "The U lowers the filled states of the shell that it acts on and raises the empty ones, so these figures depend on its size.", "The shares of the highest filled and the lowest empty state are means over any states that are degenerate with them. Those within 0.3 eV can differ, since a flatter band nearby can outweigh that state.", "The rest of the states lies in shells that aren't named, such as most elements' outer s, or in no orbital, as between the atoms. Most metals' empty p shells aren't projected on, so their neighbours' counts and shares take in part of that weight.", "These states are calculated without spin–orbit coupling, which would split Sn 5p and Te 5p.", "The remaining notes are on the crystal's structure and ground state.", "In our tests on oxides of divalent Mn or Ni, the gap in r²SCAN with a U was mostly too narrow, by up to 1.8 eV.", "r²SCAN+U can choose the wrong magnetic order, or give one to a crystal that really has none."], "values": {"filled_shells": {"Ni 3d": {"electrons_per_atom": 8.2, "centre_eV": -2.25, "lower_mark_eV": -5.0, "upper_mark_eV": -0.4}, "Sn 5s": {"electrons_per_atom": 0.6, "centre_eV": -7.34, "lower_mark_eV": -9.9, "upper_mark_eV": -3.9}, "Sn 5p": {"electrons_per_atom": 0.9, "centre_eV": -4.96, "lower_mark_eV": -8.0, "upper_mark_eV": -2.5}, "Te 5s": {"electrons_per_atom": 0.7, "centre_eV": -10.04, "lower_mark_eV": -10.7, "upper_mark_eV": -7.1}, "Te 5p": {"electrons_per_atom": 1.2, "centre_eV": -5.96, "lower_mark_eV": -7.6, "upper_mark_eV": -3.5}, "O 2p": {"electrons_per_atom": 5.1, "centre_eV": -3.01, "lower_mark_eV": -6.6, "upper_mark_eV": -0.6}}, "shares_within_0.3_eV_of_the_valence_band_top_percent": {"O 2p": 69, "Ni 3d": 27, "the rest": 2}, "shares_within_0.3_eV_of_the_conduction_band_bottom_percent": {"Sn 5s": 26, "O 2p": 25, "Te 5s": 16, "Sn 5p": 1, "the rest": 31}, "shares_of_the_highest_filled_state_percent": {"O 2p": 70, "Ni 3d": 27, "Sn 5p": 1, "the rest": 2}, "shares_of_the_lowest_empty_state_percent": {"Sn 5s": 28, "O 2p": 21, "Te 5s": 17, "the rest": 34}}, "structure": {"cell": {"a": 5.073, "c": 8.894}, "sites": [["Ni", "2c", "1/3", "2/3", 0.25], ["Sn", "2b", 0, 0, 0], ["Te", "2d", "2/3", "1/3", 0.25], ["O", "12i", 0.0173, 0.3512, 0.6296]], "relaxed_in": "r²SCAN+U (U = 2.4 eV on Ni)", "starting_structure": "a calculated one from the Alexandria database"}, "ground_state": {"method": "r²SCAN+U", "program": "our DFT code", "energy_above_hull_meV_per_atom": 40, "magnetic_order": "antiferromagnetic"}, "notes_on_the_results": {"notes": ["The remaining notes are on the crystal's structure and ground state.", "The crystal lies 40 meV per atom above another structure of this formula, one built by analogy with a form of NiPtTeO₆, in space group P4_2nm."]}, "run_times": {"this_property": ["Our DFT code, r²SCAN+U single point with density of states (18 atoms, 108 k-points, 1,183-point k-mesh for the density of states, spin-polarised): 66 s on 16 vCPUs (AMD EPYC)."]}}